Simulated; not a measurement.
{"formula": "Sc2Pt3Si5", "space_group": "Cmc2_1", "property": "orbital make-up of the electronic states", "method": {"name": "r²SCAN, with Löwdin's projections of the states", "program": "our DFT code", "known_error": "In our tests on 61 crystals, our DFT code and VASP agreed within 0.05 eV on a centre and 1 point on a share nine times in ten, but another choice of orbitals often changes a share by 10 to 60% of itself, and typically moves a centre by 0.1 eV, or by 0.3 for an early metal's d and 0.7 for a metal's p."}, "notes": ["Our DFT code projects the states on free atoms' orbitals, made orthogonal by Löwdin's method, and our own script averages over energy, so counts and shares are approximate.", "A shell's centre is the mean energy of the middle 80% of its filled states, over all its element's atoms, and its marks are the means around their 10% and 90% points. Its count includes its share of the bonds, so a formally empty shell has one too.", "Energies are from the Fermi level, and states are counted down to −12 eV, or −17 for Sc 3d and Si 3p. A shell may have gaps between its marks, so its centre is a mean and needn't be a level. Weight in a distant band can pull a mark far out, and the centre too.", "Densities of states are of both spins, and are converged to about 5%, except beside narrow peaks and in dips. Those at the Fermi level are averaged over about 0.1 eV, so beside a steep edge they take in its tail.", "The rest of the states lies in shells that aren't named, such as most elements' outer s, or in no orbital, as between the atoms. Most metals' empty p shells aren't projected on, so their neighbours' counts and shares take in part of that weight.", "The d shell of Sc is wide enough to take in part of the neighbours' states, so its weight in the filled states and at the Fermi level can be too high.", "These states are calculated without spin–orbit coupling, which would split Pt 5d."], "values": {"filled_shells": {"Sc 3d": {"electrons_per_atom": 2.0, "centre_eV": -3.12, "lower_mark_eV": -8.1, "upper_mark_eV": -0.7}, "Pt 5d": {"electrons_per_atom": 8.9, "centre_eV": -5.46, "lower_mark_eV": -7.6, "upper_mark_eV": -3.2}, "Si 3p": {"electrons_per_atom": 2.9, "centre_eV": -4.86, "lower_mark_eV": -9.0, "upper_mark_eV": -1.5}}, "states_at_the_fermi_level_per_eV_per_atom": 0.16, "mean_states_per_eV_per_atom_in_ranges_from_the_fermi_level": {"−1.5 to 0 eV": 0.23, "−0.3 to 0 eV": 0.11, "0 to 0.3 eV": 0.33, "0 to 1.5 eV": 0.6}, "shares_at_the_fermi_level_percent": {"Sc 3d": 34, "Si 3p": 33, "Pt 5d": 10, "the rest": 23}, "states_at_the_fermi_level_per_eV_per_atom_of_its_element": {"Sc 3d": 0.28, "Pt 5d": 0.056, "Si 3p": 0.11}}, "structure": {"cell": {"a": 4.09, "b": 23.018, "c": 6.702}, "sites": [["Sc", "4a", 0, 0.0198, 0], ["Sc", "4a", 0, 0.3256, -0.0045], ["Pt", "4a", 0, 0.1061, 0.7323], ["Pt", "4a", 0, 0.2768, 0.5453], ["Pt", "4a", 0, 0.4446, 0.777], ["Si", "4a", 0, 0.1025, 0.3634], ["Si", "4a", 0, 0.2053, 0.8242], ["Si", "4a", 0, 0.2126, 0.2438], ["Si", "4a", 0, 0.3829, 0.4697], ["Si", "4a", 0, 0.4523, 0.1572]], "relaxed_in": "r²SCAN", "starting_structure": "a calculated one from the Alexandria database"}, "ground_state": {"method": "r²SCAN", "program": "our DFT code", "energy_above_hull_meV_per_atom": 46, "magnetic_order": "none"}, "notes_on_the_results": {"notes": ["Within 1.5 eV of the Fermi level the density of states, per eV and atom and averaged over about 0.1 eV, is highest (0.80) at +1.30 eV. Within 1.5 eV of the Fermi level it is lowest (0.11) at −0.15 eV."]}, "run_times": {"this_property": ["Our DFT code, r²SCAN single point with density of states (20 atoms, 486 k-points, 2,560-point k-mesh for the density of states): 5.6 min on 16 vCPUs (AMD EPYC)."]}}